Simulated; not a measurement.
{"title": "The resistivity that dilute Mg adds to Al3Zr", "method": "Plane-wave PAW DFT in our DFT code, at 570 eV with a Fermi–Dirac smearing of 0.1 eV. In a small cell of 72 sites, r²SCAN relaxed each defect from one or more shaken starts with no symmetry, and the lowest end was searched for lower electronic and magnetic states in each functional but LAK, which is run without spin, and only where r²SCAN finds no moment. A moment that gains under 0.01 eV is dropped. That form, and up to two within 0.2 eV of it, were then relaxed with their symmetry held in a large cell of 200 sites at the crystal's own lattice, which chose between them. The resistivity is that of a lone defect in the infinite metal, to all orders in the large cell's self-consistent potential (on 3×3×3 k-points), and is averaged over its equivalent sites and orientations. One at.% is one defect for each 100 of the crystal's atoms. PBEsol, RPBE and LAK take the same structure, scaled to their own volume of the crystal. It's the cold, dilute limit, with no phonons, clusters or Kondo effect, and with no spin–orbit coupling unless that is named.", "our tests": "In our r²SCAN tests on about ten symmetric defects in six good metals, a denser mesh or a smearing of 0.04 eV changed the resistivity by at most 2%, and a cell of half the size by at most 4% (or 5% for one very weak scatterer). On 28 impurities' places, about twice as many fresh starts of the same kinds found nothing lower by more than about 0.01 eV, but other kinds of start often did. The functionals' spread is no bound on the error. Where H, B, C, N, O, F, P, S, Cl or Ar stands for a host atom, it was also searched from farther off that site. That found a lower form or pair at about one site in five, as their records say. Other guests had that search only in a few roomy hosts. About 600 of the searched sites also had a wider search in VASP, which led to a still lower form or pair at about 4% of them, so some of the rest probably have one too.", "lab check": "This method passed its lab check on elemental metals. The main method differed from the measured residual resistivities of 67 solutes and vacancies, in 12 elemental metals, by 30% on average, where our limit for passing is 35%. The 6 vacancies were off by a factor of 1.6 on average (5 too high), and the 12 solutes in cobalt by a factor of 1.6 on average (11 too low). The worst was a magnetic solute, too low by a factor of 4.9 in r²SCAN, but within a quarter in three other functionals. The main method differed from 6 less certain values, among them Ru's only two, by a factor of 2.3 on average. We found no measurement for Rh, Ir or a compound.", "host": {"formula": "Al3Zr", "structure": "D023", "space group": "I4/mmm (139)", "a, b and c in r²SCAN, Å": [4.002, 4.002, 17.221]}, "defects": [{"defect": "Mg on the Zr site", "the added resistivity in the dilute limit, in µΩ·cm per at.%, as a mean over directions": {"r²SCAN": 32.3, "PBEsol": 32.7, "RPBE": 32.2, "LAK": 31.3}, "the methods' range, as % of their mean": 4, "that resistivity along each axis, in r²SCAN": {"a": 24.8, "c": 47.4}, "that resistivity from the small cell, in r²SCAN": {"relaxed": 31.9, "with the host's atoms left on their sites": 30.5}, "the relaxed defect, in r²SCAN": {"nearest atoms' distances from it, Å (and those of their sites in the perfect crystal)": ["4 Al at 2.83 (2.83)", "4 Al at 2.94 (2.91)", "4 Al at 2.95 (2.97)"], "largest move of a host atom, Å": 0.04, "distance from the site's middle, Å": 0.15, "swelling of the crystal at a fixed number of sites, Å³, from the stress": 0.8, "Bader charge, e": 1.59, "host atoms' median Bader charges, e": {"Zr": 0.82}}, "search": {"starts": 1}}, {"defect": "Mg on the Al site 4c", "the added resistivity in the dilute limit, in µΩ·cm per at.%, as a mean over directions": {"r²SCAN": 2.71, "PBEsol": 2.64, "RPBE": 2.69, "LAK": 2.77}, "the methods' range, as % of their mean": 5, "that resistivity along each axis, in r²SCAN": {"a": 1.65, "c": 4.82}, "that resistivity from the small cell, in r²SCAN": {"relaxed": 2.85, "with the host's atoms left on their sites": 2.37}, "the relaxed defect, in r²SCAN": {"nearest atoms' distances from it, Å (and those of their sites in the perfect crystal)": ["4 Al at 2.85 (2.83)", "4 Zr at 2.91 (2.86)", "4 Al at 2.95 (2.95)"], "largest move of a host atom, Å": 0.05, "swelling of the crystal at a fixed number of sites, Å³, from the stress": 4.9, "Bader charge, e": 1.49, "host atoms' median Bader charges, e": {"Zr": 0.82}}, "search": {"starts": 1}}, {"defect": "Mg on the Al site 4d", "the added resistivity in the dilute limit, in µΩ·cm per at.%, as a mean over directions": {"r²SCAN": 2.52, "PBEsol": 2.5, "RPBE": 2.53, "LAK": 2.55}, "the methods' range, as % of their mean": 2, "that resistivity along each axis, in r²SCAN": {"a": 1.39, "c": 4.78}, "that resistivity from the small cell, in r²SCAN": {"relaxed": 2.54, "with the host's atoms left on their sites": 1.95}, "the relaxed defect, in r²SCAN": {"nearest atoms' distances from it, Å (and those of their sites in the perfect crystal)": ["4 Al at 2.86 (2.83)", "4 Al at 2.93 (2.93)", "4 Zr at 3.06 (3.02)"], "largest move of a host atom, Å": 0.04, "swelling of the crystal at a fixed number of sites, Å³, from the stress": 5.8, "Bader charge, e": 1.52, "host atoms' median Bader charges, e": {"Zr": 0.82}}, "search": {"starts": 1}}, {"defect": "Mg on the Al site 4e", "the added resistivity in the dilute limit, in µΩ·cm per at.%, as a mean over directions": {"r²SCAN": 3.09, "PBEsol": 3.02, "RPBE": 3.07, "LAK": 3.09}, "the methods' range, as % of their mean": 2, "that resistivity along each axis, in r²SCAN": {"a": 2.08, "c": 5.11}, "that resistivity from the small cell, in r²SCAN": {"relaxed": 3.21, "with the host's atoms left on their sites": 2.52}, "the relaxed defect, in r²SCAN": {"nearest atoms' distances from it, Å (and those of their sites in the perfect crystal)": ["4 Al at 2.90 (2.89)", "4 Zr at 2.90 (2.84)", "4 Al at 2.99 (2.99)"], "largest move of a host atom, Å": 0.06, "distance from the site's middle, Å": 0.06, "swelling of the crystal at a fixed number of sites, Å³, from the stress": 5.0, "Bader charge, e": 1.48, "host atoms' median Bader charges, e": {"Zr": 0.82}}, "search": {"starts": 1}}], "where it sits": {"about": "Each place's energy over the lowest one's, in eV, with any host atom that it replaces returned to the crystal. Vibrations are left out, and this doesn't say how much dissolves. The energies depend on the host's chemical potentials, and are given at the two outer bounds, where one of its own point defects costs nothing. A compound that forms a second phase first can stop an eV or more short of either. A functional is left out if those defects lack it, or if in it they would form by themselves. A place that is lowest at both bounds is lowest at any composition, and otherwise these don't settle it.", "at the bound that is rich in Al": {"on the Zr site": {"r²SCAN": 0.0, "PBEsol": 0.0, "RPBE": 0.0}, "on the Al site 4c": {"r²SCAN": 1.33, "PBEsol": 1.17, "RPBE": 1.1}, "on the Al site 4d": {"r²SCAN": 1.16, "PBEsol": 1.01, "RPBE": 0.93}, "on the Al site 4e": {"r²SCAN": 1.19, "PBEsol": 1.05, "RPBE": 0.98}}, "at the bound that is rich in Zr": {"on the Zr site": {"r²SCAN": 2.58, "PBEsol": 2.46, "RPBE": 2.33}, "on the Al site 4c": {"r²SCAN": 0.17, "PBEsol": 0.16, "RPBE": 0.17}, "on the Al site 4d": {"r²SCAN": 0.0, "PBEsol": 0.0, "RPBE": 0.0}, "on the Al site 4e": {"r²SCAN": 0.03, "PBEsol": 0.04, "RPBE": 0.05}}, "halfway between those": {"on the Zr site": {"r²SCAN": 0.71, "PBEsol": 0.72, "RPBE": 0.7}, "on the Al site 4c": {"r²SCAN": 0.17, "PBEsol": 0.16, "RPBE": 0.17}, "on the Al site 4d": {"r²SCAN": 0.0, "PBEsol": 0.0, "RPBE": 0.0}, "on the Al site 4e": {"r²SCAN": 0.03, "PBEsol": 0.04, "RPBE": 0.05}}}, "series": ["The resistivity of Mg in place of an atom in conductors for wiring", "The resistivity of foreign atoms on the Zr site of Al3Zr", "The resistivity of foreign atoms on the Al site 4c of Al3Zr", "The resistivity of foreign atoms on the Al site 4d of Al3Zr", "The resistivity of foreign atoms on the Al site 4e of Al3Zr"], "structures, in r²SCAN": {"crystal": {"primitive vectors, Å": [[0.0, -4.0022, 0.0], [-4.0022, 0.0, 0.0], [2.0011, -2.0011, -8.6106]], "atoms, Å": ["Zr -2.0011 -2.0011 -6.5657", "Zr 0 -4.0022 -2.0449", "Al -2.0011 0 0", "Al 0 -2.0011 0", "Al 0 -2.0011 -4.3053", "Al -2.0011 -4.0022 -4.3053", "Al -2.0011 -2.0011 -2.1613", "Al 0 -4.0022 -6.4493"], "supercell, in primitive vectors": [[2, -2, 1], [-2, -3, -1], [3, 2, -1]]}, "Mg on the Zr site": {"place in the crystal, Å": [-2.001, -2.001, -6.566], "nearest atoms, from there": ["Mg 0 0 0.153", "Al -1.998 -1.998 0.091", "Al 1.998 -1.998 0.091", "Al -1.998 1.998 0.091", "Al 1.998 1.998 0.091", "Al 1.973 0 -2.037", "Al -1.973 0 -2.037", "Al 0 -1.973 -2.037", "Al 0 1.973 -2.037", "Al -2.042 0 2.272", "Al 2.042 0 2.272", "Al 0 -2.042 2.272", "Al 0 2.042 2.272", "Zr -3.998 0 0.003", "Zr 3.998 0 0.003", "Zr 0 -3.998 0.003", "Zr 0 3.998 0.003", "Zr 0 0 -4.112", "Al 0 0 4.372", "Al 1.994 3.994 -2.041", "Al 3.994 1.994 -2.041", "Al 3.994 -1.994 -2.041", "Al -1.994 3.994 -2.041", "Al 1.994 -3.994 -2.041", "Al -3.994 1.994 -2.041", "Al -1.994 -3.994 -2.041", "Al -3.994 -1.994 -2.041"]}, "Mg on the Al site 4c": {"place in the crystal, Å": [-2.001, 0.0, 0.0], "nearest atoms, from there": ["Mg 0 0 0", "Al -2.034 -1.998 0", "Al 2.034 -1.998 0", "Al -2.034 1.998 0", "Al 2.034 1.998 0", "Zr 2.035 0 2.078", "Zr -2.035 0 -2.078", "Zr -2.035 0 2.078", "Zr 2.035 0 -2.078", "Al 0 -1.992 -2.176", "Al 0 1.992 2.176", "Al 0 -1.992 2.176", "Al 0 1.992 -2.176", "Al 0 -3.99 0", "Al 0 3.99 0", "Al -4.002 0 0", "Al 4.002 0 0", "Al 0 0 4.309", "Al 0 0 -4.309", "Zr -2.002 -4.003 -2.046", "Zr 2.002 -4.003 -2.046", "Zr 2.002 4.003 2.046", "Zr -2.002 4.003 -2.046", "Zr -2.002 4.003 2.046", "Zr 2.002 -4.003 2.046", "Zr -2.002 -4.003 2.046", "Zr 2.002 4.003 -2.046"]}, "Mg on the Al site 4d": {"place in the crystal, Å": [0.0, -2.001, -4.305], "nearest atoms, from there": ["Mg 0 0 0", "Al 2.023 -2.023 0", "Al -2.023 -2.023 0", "Al 2.023 2.023 0", "Al -2.023 2.023 0", "Al 1.997 0 2.146", "Al -1.997 0 2.146", "Al 0 -1.997 -2.146", "Al 0 1.997 -2.146", "Zr 2.03 0 -2.292", "Zr -2.03 0 -2.292", "Zr 0 -2.03 2.292", "Zr 0 2.03 2.292", "Al -3.987 0 0", "Al 3.987 0 0", "Al 0 -3.987 0", "Al 0 3.987 0", "Al 0 0 4.308", "Al 0 0 -4.308", "Al -4.008 -2.007 -2.147", "Al 4.008 -2.007 -2.147", "Al 2.007 -4.008 2.147", "Al -2.007 -4.008 2.147", "Al -4.008 2.007 -2.147", "Al 2.007 4.008 2.147", "Al 4.008 2.007 -2.147", "Al -2.007 4.008 2.147"]}, "Mg on the Al site 4e": {"place in the crystal, Å": [-2.001, -2.001, -2.161], "nearest atoms, from there": ["Mg 0 0 -0.064", "Zr -2.043 -2.043 0.12", "Zr 2.043 -2.043 0.12", "Zr -2.043 2.043 0.12", "Zr 2.043 2.043 0.12", "Al -2.012 0 2.144", "Al 0 2.012 2.144", "Al 2.012 0 2.144", "Al 0 -2.012 2.144", "Al -2.023 0 -2.147", "Al 2.023 0 -2.147", "Al 0 -2.023 -2.147", "Al 0 2.023 -2.147", "Al -3.997 0 0.001", "Al 3.997 0 0.001", "Al 0 -3.997 0.001", "Al 0 3.997 0.001", "Al 0 0 4.312", "Zr 0 0 -4.401", "Al -2.007 -4.011 -2.143", "Al -4.011 -2.007 -2.143", "Al 4.011 -2.007 -2.143", "Al 2.007 -4.011 -2.143", "Al -2.007 4.011 -2.143", "Al -4.011 2.007 -2.143", "Al 4.011 2.007 -2.143", "Al 2.007 4.011 -2.143"]}}, "run_times": ["r²SCAN relaxation of the perfect crystal in our DFT code (8 atoms): 19 s on 8 vCPUs (AMD EPYC).", "r²SCAN relaxations from several starts, without symmetry, in our DFT code, 4 runs (72 atoms): 354 to 676 s each on 16 vCPUs (AMD EPYC 9755, Intel Xeon, Intel Xeon 6975P-C).", "r²SCAN search for lower electronic states in our DFT code, 4 runs (72 atoms): 193 to 421 s each on 16 vCPUs (AMD EPYC, Intel Xeon, Intel Xeon 6975P-C, Intel Xeon Platinum 8488C).", "PBEsol stresses of the perfect crystal, for its volume, in our DFT code (8 atoms): 44 s on 8 vCPUs (AMD EPYC).", "PBEsol search for lower electronic states in our DFT code, 4 runs (72 atoms): 83 to 241 s each on 16 vCPUs (AMD EPYC, Intel Xeon).", "RPBE stresses of the perfect crystal, for its volume, in our DFT code (8 atoms): 45 s on 8 vCPUs (AMD EPYC).", "RPBE search for lower electronic states in our DFT code, 4 runs (72 atoms): 110 to 203 s each on 16 vCPUs (AMD EPYC, AMD EPYC 9755, Intel Xeon 6975P-C).", "r²SCAN relaxation in our DFT code, 4 runs (200 atoms): 200 to 493 s each on 16 vCPUs (AMD EPYC 9755, Intel Xeon, Intel Xeon 6975P-C).", "r²SCAN residual resistivity in our DFT code, 12 runs (72 to 200 atoms): 72 to 913 s each on 16 vCPUs (AMD EPYC, AMD EPYC 9755, Intel Xeon, Intel Xeon 6975P-C, Intel Xeon Platinum 8488C).", "PBEsol residual resistivity in our DFT code, 4 runs (200 atoms): 329 to 532 s each on 16 vCPUs (AMD EPYC 9755, Intel Xeon, Intel Xeon Platinum 8488C).", "RPBE residual resistivity in our DFT code, 4 runs (200 atoms): 362 to 477 s each on 16 vCPUs (Intel Xeon, Intel Xeon 6975P-C, Intel Xeon Platinum 8488C).", "LAK stresses of the perfect crystal, for its volume, in our DFT code (8 atoms): 39 s on 8 vCPUs (AMD EPYC).", "LAK residual resistivity in our DFT code, 4 runs (200 atoms): 221 to 545 s each on 16 vCPUs (AMD EPYC, AMD EPYC 9755, Intel Xeon, Intel Xeon 6975P-C).", "r²SCAN single point on the perfect supercell in our DFT code, 2 runs (72 to 200 atoms): 9 to 32 s each on 16 vCPUs (AMD EPYC).", "PBEsol single point on the perfect supercell in our DFT code (200 atoms): 19 s on 16 vCPUs (AMD EPYC).", "RPBE single point on the perfect supercell in our DFT code (200 atoms): 23 s on 16 vCPUs (AMD EPYC).", "r²SCAN stresses of the perfect crystal, for its volume, in our DFT code (8 atoms): 35 s on 8 vCPUs (AMD EPYC)."]}